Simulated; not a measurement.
{"formula": "HfZr3Ir2", "space_group": "Pmc2_1", "property": "Mössbauer parameters", "of": {"nucleus": "193Ir"}, "method": {"name": "r²SCAN", "program": "dft", "known_error": "These runs use's own PAW data, which differ from the ground state's."}, "notes": ["Spin–orbit coupling is left out, which can move the gradients at and beside Hf and Ir. In our tests it moved some heavy elements' by next to nothing, and Bi's in Bi₂Se₃ by over half."], "structure": {"cell": {"a": 4.503, "b": 8.203, "c": 6.622}, "sites": [["Hf", "2a", 0, 0.0762, 0], ["Zr", "2a", 0, 0.3347, 0.3562], ["Zr", "2b", 0.5, 0.164, 0.6575], ["Zr", "2b", 0.5, 0.4218, 0.0141], ["Ir", "2a", 0, 0.3347, 0.7632], ["Ir", "2b", 0.5, 0.1614, 0.2503]], "relaxed_in": "r²SCAN", "starting_structure": "a calculated one from the Alexandria database"}, "values": {"sites": {"Ir1": {"isomer_shift_mm_per_s": 2.44, "quadrupole_splitting_mm_per_s": 2.34, "Vzz_1e21_V_per_m2": 15.1, "asymmetry": 0.14, "Vzz_axis": "towards a neighbouring Zr"}, "Ir2": {"isomer_shift_mm_per_s": 2.4, "quadrupole_splitting_mm_per_s": 2.73, "Vzz_1e21_V_per_m2": 17.1, "asymmetry": 0.47, "Vzz_axis": "at 40° to its shortest bond (to Zr)"}}, "mean_isomer_shift_mm_per_s": 2.42}, "ground_state": {"method": "r²SCAN", "program": "dft", "energy_above_hull_meV_per_atom": 24, "magnetic_order": "none"}, "notes_on_the_results": {"notes": ["The parameters are for atoms at rest. Velocities are for the γ ray of 73 keV. The splitting has the sign of eQVzz, for the ground level's tabulated quadrupole moment Q of +751 mb (Stone, IAEA, INDC(NDS)-0833, 2021). A site's number counts its element's sites in the structure's order.", "By Löwdin's projections in the DFT code, Ir1's d orbitals hold 7.94 electrons, and dxy + dx²−y² − (dxz + dyz)/2 − dz² is −0.01, with z along the axis of Vzz; Ir2's d orbitals hold 7.93 electrons, and dxy + dx²−y² − (dxz + dyz)/2 − dz² is −0.01, with z along the axis of Vzz. These counts move charge from anions to cations, so they compare only between sites with like neighbours, and to about 0.03 electron. A positive imbalance makes Vzz more positive, but uneven p orbitals, which aren't counted, often outweigh it.", "The isomer shift is against Ir metal, from the density at the nucleus by a straight line that is fitted to the measured shifts of 7 sites. So few sites make the known error itself unsure, and five of them are complex ions, which we calculated in salts of our own choice."]}, "run_times": {"this_property": ["r²SCAN single point with electric field gradients (12 atoms, 792 k-points): 5.5 min on 4 vCPUs (Intel Xeon).", "r²SCAN single point with electric field gradients on a coarser k-mesh as a check (12 atoms, 360 k-points): 94 s on 4 vCPUs (Intel Xeon).", "r²SCAN single point (12 atoms, 360 k-points): 28 s on 16 vCPUs (AMD EPYC).", "Together these used 36 vCPU-minutes."]}}